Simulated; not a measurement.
{"series": "Non-metal atoms through monolayer h-BN with a six-atom hole (one ring) whose 6 rim atoms each carry one H", "what_changes": "the atom", "about": "These values are gathered from the members' own records, and the series may have further members that aren't given here. A pair of members is compared in the methods that have both. The methods disagree on it if two put it in opposite orders, each by more than any stated margin, and it's otherwise too close to tell if one is within that margin. Signs are counted likewise. A percentage is null where the mean size is within the margin. Agreement between methods doesn't show that they're right.", "quantities": [{"quantity": "the barrier for one neutral atom to pass through, from where it lands on the upper face (0 where it falls into the opening; a low one can hide a deep trap, as it leaves out the energy to get away), in eV", "methods_and_checks": ["Plane-wave PAW DFT in VASP 6.6.1, on a neutral, free-standing sheet. r²SCAN+rVV10 (in TaS₂ and NbS₂, rev-vdW-DF2) relaxed the minima and paths, which the learned potential PET-MAD-S 1.6 proposed, and the other functionals are single points at its structures. Energies are static, with no zero-point terms. This kind missed its only measured barrier: r²SCAN+rVV10 gives 4.2 eV for H through flat graphene, four times the 1.0 eV that one lab infers for it (Sun et al., arXiv:1912.09220), perhaps of another process. H's binding to graphene is within 3% of a value inferred from its lifetime on graphite, and Si's bond in graphene's vacancy within 4% of its imaged length. Six of seven observed sites or moments are right. The exception is H on h-BN, which is seen on B in a thin film, and here rests unbonded. Nothing is checked for the chalcogenides, or for a barrier at a defect. The search can miss a lower path or minimum. Two random cases that were searched again, harder and from another seed, gave the same within 1 meV, which is too few to say how often. The cell's size is still untested for atoms. The other functionals are at the main one's lattice constant, so part of their spread is strain. In graphene and h-BN, RPBE gains about 0.8 eV for each Å by which the sheet's bonds lengthen in all, which can be most of a low barrier, and rev-vdW-DF2 a third of that. "], "members": [{"member": "H", "note": "The guest is one of the sheet's own elements, so it can fill an empty site, or change places with one of the sheet's atoms. Only its own passage was searched, and such an exchange may be far easier, so no rate is given. On this very path the guest pushes a like atom out of the lower face, and the highest point that was calculated before that lies only 0.0 eV over the landing, in r²SCAN+rVV10 on the quicker settings. So the element probably gets through far more easily than the barrier suggests, which is only that for the same atom to come out. Another proposed path gave no reliable top, and could be lower.", "r²SCAN+rVV10": 0.53, "HSE06+D3(BJ)": 0.48, "rev-vdW-DF2": 0.7, "RPBE+D3(0)": 0.67}, {"member": "B", "note": "There is no barrier to give, as no path gave a reliable top. The guest is one of the sheet's own elements, so it can fill an empty site, or change places with one of the sheet's atoms. Only its own passage was searched, and such an exchange may be far easier, so no rate is given."}, {"member": "N", "note": "There is no barrier to give, as no path gave a reliable top. The guest is one of the sheet's own elements, so it can fill an empty site, or change places with one of the sheet's atoms. Only its own passage was searched, and such an exchange may be far easier, so no rate is given."}, {"member": "O", "note": "There is no barrier to give, as no path gave a reliable top."}, {"member": "F", "note": "There is no barrier to give, as no path gave a reliable top."}, {"member": "Si", "note": "There is no barrier to give, as no path gave a reliable top."}, {"member": "P", "note": "There is no barrier to give, as no path gave a reliable top. The roughly relaxed images of a path with no reliable top rise to about 1.0 eV over the upper landing, in r²SCAN+rVV10 on the quicker settings, though they may have skipped a higher point, or lie over a lower way."}, {"member": "S", "note": "In r²SCAN+rVV10 the top lies 1.0 eV over the free atom, so a landed atom leaves the sheet more easily than it passes, unless leaving has as high a barrier, which wasn't calculated.", "r²SCAN+rVV10": 2.06, "HSE06+D3(BJ)": 2.19, "rev-vdW-DF2": 1.92, "RPBE+D3(0)": 1.78}, {"member": "Cl", "r²SCAN+rVV10": 0.73, "HSE06+D3(BJ)": 0.72, "rev-vdW-DF2": 0.72, "RPBE+D3(0)": 0.73}, {"member": "Se", "note": "There is no barrier to give, as no path gave a reliable top. The roughly relaxed images of a path with no reliable top rise to about 0.9 eV over the upper landing, in r²SCAN+rVV10 on the quicker settings, though they may have skipped a higher point, or lie over a lower way."}, {"member": "Br", "note": "In r²SCAN+rVV10 the top lies 0.8 eV over the free atom, so a landed atom leaves the sheet more easily than it passes, unless leaving has as high a barrier, which wasn't calculated. At the top the sheet's bonds are 0.70 Å longer in all than at the landing. By a fit across our cases, that alone lowers RPBE+D3(0)'s value by about 0.6 eV, as the sheet isn't at its own lattice constant, so the spread here isn't that of the fully relaxed methods.", "r²SCAN+rVV10": 1.4, "HSE06+D3(BJ)": 1.56, "rev-vdW-DF2": 1.22, "RPBE+D3(0)": 1.11}], "agreement": {"margin": 0.1, "all methods": {"on_each_member's_sign": {"agree": 4, "disagree": 0}, "on_each_pair's_order": {"agree": 5, "disagree": 0, "too_close_to_tell": 1}}, "HSE06+D3(BJ) against r²SCAN+rVV10": {"on_each_member's_sign": {"agree": 4, "disagree": 0}, "on_each_pair's_order": {"agree": 6, "disagree": 0}, "mean_difference": 0.0575, "mean_absolute_difference_as_percent_of_the_mean_size": 7.4, "mean_absolute_difference_in_changes_between_members_as_percent_of_their_mean_size": 14.6}, "rev-vdW-DF2 against r²SCAN+rVV10": {"on_each_member's_sign": {"agree": 4, "disagree": 0}, "on_each_pair's_order": {"agree": 5, "disagree": 0, "too_close_to_tell": 1}, "mean_difference": -0.04, "mean_absolute_difference_as_percent_of_the_mean_size": 10.6, "mean_absolute_difference_in_changes_between_members_as_percent_of_their_mean_size": 22.4}, "RPBE+D3(0) against r²SCAN+rVV10": {"on_each_member's_sign": {"agree": 4, "disagree": 0}, "on_each_pair's_order": {"agree": 5, "disagree": 0, "too_close_to_tell": 1}, "mean_difference": -0.107, "mean_absolute_difference_as_percent_of_the_mean_size": 15.0, "mean_absolute_difference_in_changes_between_members_as_percent_of_their_mean_size": 29.8}}}, {"quantity": "the atom's binding energy in the deepest minimum that was found at the opening with the sheet's atoms in their places, from the free atom (positive where it binds), in eV", "methods_and_checks": ["Plane-wave PAW DFT in VASP 6.6.1, on a neutral, free-standing sheet. r²SCAN+rVV10 (in TaS₂ and NbS₂, rev-vdW-DF2) relaxed the minima and paths, which the learned potential PET-MAD-S 1.6 proposed, and the other functionals are single points at its structures. Energies are static, with no zero-point terms. This kind missed its only measured barrier: r²SCAN+rVV10 gives 4.2 eV for H through flat graphene, four times the 1.0 eV that one lab infers for it (Sun et al., arXiv:1912.09220), perhaps of another process. H's binding to graphene is within 3% of a value inferred from its lifetime on graphite, and Si's bond in graphene's vacancy within 4% of its imaged length. Six of seven observed sites or moments are right. The exception is H on h-BN, which is seen on B in a thin film, and here rests unbonded. Nothing is checked for the chalcogenides, or for a barrier at a defect. The search can miss a lower path or minimum. Two random cases that were searched again, harder and from another seed, gave the same within 1 meV, which is too few to say how often. The cell's size is still untested for atoms. The other functionals are at the main one's lattice constant, so part of their spread is strain. In graphene and h-BN, RPBE gains about 0.8 eV for each Å by which the sheet's bonds lengthen in all, which can be most of a low barrier, and rev-vdW-DF2 a third of that. "], "members": [{"member": "H", "note": "Another proposed path gave no reliable top, and could be lower.", "r²SCAN+rVV10": 0.49, "HSE06+D3(BJ)": 0.29, "rev-vdW-DF2": 0.65, "RPBE+D3(0)": 0.54}, {"member": "B", "note": "In r²SCAN+rVV10 a minimum with an atom of the sheet out of its place lies 3.17 eV deeper.", "r²SCAN+rVV10": 1.17, "HSE06+D3(BJ)": 1.1, "rev-vdW-DF2": 1.17, "RPBE+D3(0)": 1.13}, {"member": "N", "note": "In r²SCAN+rVV10 a minimum with an atom of the sheet out of its place lies 3.08 eV deeper.", "r²SCAN+rVV10": 0.72, "HSE06+D3(BJ)": 0.73, "rev-vdW-DF2": 1.06, "RPBE+D3(0)": 1.0}, {"member": "O", "note": "In r²SCAN+rVV10 a minimum with an atom of the sheet out of its place lies 4.24 eV deeper.", "r²SCAN+rVV10": 1.97, "HSE06+D3(BJ)": 1.81, "rev-vdW-DF2": 2.39, "RPBE+D3(0)": 2.12}, {"member": "F", "r²SCAN+rVV10": 2.65, "HSE06+D3(BJ)": 2.33, "rev-vdW-DF2": 2.87, "RPBE+D3(0)": 2.54}, {"member": "Si", "note": "In r²SCAN+rVV10 a minimum with an atom of the sheet out of its place lies 0.78 eV deeper.", "r²SCAN+rVV10": 0.98, "HSE06+D3(BJ)": 1.05, "rev-vdW-DF2": 1.2, "RPBE+D3(0)": 1.03}, {"member": "P", "note": "In r²SCAN+rVV10 a minimum with an atom of the sheet out of its place lies 1.28 eV deeper.", "r²SCAN+rVV10": 0.41, "HSE06+D3(BJ)": 0.44, "rev-vdW-DF2": 0.61, "RPBE+D3(0)": 0.45}, {"member": "S", "note": "In r²SCAN+rVV10 a minimum with an atom of the sheet out of its place lies 2.33 eV deeper.", "r²SCAN+rVV10": 1.09, "HSE06+D3(BJ)": 1.12, "rev-vdW-DF2": 1.33, "RPBE+D3(0)": 1.16}, {"member": "Cl", "r²SCAN+rVV10": 0.76, "HSE06+D3(BJ)": 0.51, "rev-vdW-DF2": 0.91, "RPBE+D3(0)": 0.83}, {"member": "Se", "note": "In r²SCAN+rVV10 a minimum with an atom of the sheet out of its place lies 1.83 eV deeper.", "r²SCAN+rVV10": 0.68, "HSE06+D3(BJ)": 0.7, "rev-vdW-DF2": 0.89, "RPBE+D3(0)": 0.65}, {"member": "Br", "r²SCAN+rVV10": 0.61, "HSE06+D3(BJ)": 0.48, "rev-vdW-DF2": 0.69, "RPBE+D3(0)": 0.61}], "agreement": {"margin": 0.1, "all methods": {"on_each_member's_sign": {"agree": 11, "disagree": 0}, "on_each_pair's_order": {"agree": 42, "disagree": 1, "too_close_to_tell": 12}}, "HSE06+D3(BJ) against r²SCAN+rVV10": {"on_each_member's_sign": {"agree": 11, "disagree": 0}, "on_each_pair's_order": {"agree": 44, "disagree": 0, "too_close_to_tell": 11}, "mean_difference": -0.0882, "mean_absolute_difference_as_percent_of_the_mean_size": 11.2, "mean_absolute_difference_in_changes_between_members_as_percent_of_their_mean_size": 21.4}, "rev-vdW-DF2 against r²SCAN+rVV10": {"on_each_member's_sign": {"agree": 11, "disagree": 0}, "on_each_pair's_order": {"agree": 46, "disagree": 0, "too_close_to_tell": 9}, "mean_difference": 0.204, "mean_absolute_difference_as_percent_of_the_mean_size": 19.4, "mean_absolute_difference_in_changes_between_members_as_percent_of_their_mean_size": 17.9}, "RPBE+D3(0) against r²SCAN+rVV10": {"on_each_member's_sign": {"agree": 11, "disagree": 0}, "on_each_pair's_order": {"agree": 46, "disagree": 0, "too_close_to_tell": 9}, "mean_difference": 0.0482, "mean_absolute_difference_as_percent_of_the_mean_size": 7.7, "mean_absolute_difference_in_changes_between_members_as_percent_of_their_mean_size": 15.9}}}]}